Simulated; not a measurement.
{"formula": "La8SnBi3Te4", "space_group": "R-3m", "property": "electric field gradients and quadrupole couplings", "method": {"name": "r²SCAN+rVV10", "program": "dft", "known_error": "In our tests on 74 crystals, 83 quadrupole couplings of various elements lay typically 10% from the measured ones, and within 25% four times in five, though small ones can be far off."}, "notes": ["The gradients are for atoms at rest. Vzz is the tensor's principal value of largest size. A coupling is the size of eQVzz/h, for the isotope's tabulated quadrupole moment Q (Stone, IAEA, INDC(NDS)-0833, 2021, and for Bi arXiv:2503.19488). A site's number counts its element's sites in the structure's order. The gradients are calculated with harder PAW data than usual, which can change the gradients at elements other than Bi by about a tenth.", "Spin–orbit coupling is left out, which can move the gradients at and beside Sn, Bi and Te. In our tests it moved some heavy elements' by next to nothing, and Bi's in Bi₂Se₃ by over half."], "caution": "Some of these results are doubtful; see the notes after them.", "structure": {"cell": {"a": 9.276, "c": 22.585}, "sites": [["La", "6c", 0, 0, 0.251], ["La", "18h", 0.1642, 0.8358, 0.0814], ["Sn", "3a", 0, 0, 0], ["Bi", "9e", 0.5, 0, 0], ["Te", "3b", 0, 0, 0.5], ["Te", "9d", 0.5, 0, 0.5]], "relaxed_in": "r²SCAN+rVV10", "starting_structure": "a calculated one from the Alexandria database"}, "values": {"sites": {"La1": {"Vzz_1e21_V_per_m2": 0.25, "asymmetry": 0.0, "isotope": "139La", "quadrupole_coupling_size_MHz": 1.26, "highest_NQR_line_MHz": 0.27}, "La2": {"Vzz_1e21_V_per_m2": -1.78, "asymmetry": 0.15, "isotope": "139La", "quadrupole_coupling_size_MHz": 8.87, "highest_NQR_line_MHz": 1.9}, "Sn": {"Vzz_1e21_V_per_m2": 1.5, "asymmetry": 0.0}, "Bi": {"Vzz_1e21_V_per_m2": 4.36, "asymmetry": 0.52, "Vzz_axis": "along c", "isotope": "209Bi", "quadrupole_coupling_size_MHz": 44.5, "highest_NQR_line_MHz": 7.24}, "Te1": {"Vzz_1e21_V_per_m2": -2.46, "asymmetry": 0.0}, "Te2": {"Vzz_1e21_V_per_m2": -2.7, "asymmetry": 0.24}}}, "ground_state": {"method": "r²SCAN+rVV10", "program": "dft", "energy_above_hull_meV_per_atom": 7, "magnetic_order": "none"}, "notes_on_the_results": {"notes": ["By Löwdin's projections, Bi's p orbital along the axis of Vzz holds 1.29 electrons, and the two across it 1.28 each on average. These counts move charge from anions to cations, so they compare only between sites with like neighbours, and to about 0.03 electron. In our tests an imbalance of under 0.2 electron followed the gradient poorly.", "At La1, La2, Sn, Te1 and Te2, a coarser mesh of k-points may change the gradient by up to a quarter, or by 0.04 × 10²¹ V/m² where it is small."]}, "run_times": {"this_property": ["r²SCAN+rVV10 single point with electric field gradients, 2 runs (16 atoms, 800 eV cutoff): 82 s (196 k-points) and 88 s (7×7×7 k-mesh) on 16 vCPUs (Intel Xeon).", "r²SCAN+rVV10 single point (16 atoms, 432 k-points): 78 s on 16 vCPUs (Intel Xeon).", "Together these used 66 vCPU-minutes."]}}